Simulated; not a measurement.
{"formula": "K3NpO2F5", "space_group": "I4_1/a", "property": "magnetic ground state among collinear orders", "method": {"name": "r²SCAN+U (U = 1 eV on Np)", "program": "dft", "known_error": "Our tests don't give its error for the magnetic order of a compound of Np or Pu, and it can choose the wrong order, or give one to a crystal that really has none."}, "notes": ["The moments are spins alone, and a site's is that within a sphere whose radius is about 0.4 of its atom's shortest bond.", "The values with spin–orbit coupling rest on a further run, with no atom moved and the spins started along c. All the others leave it out. A small change in an actinide's spin doesn't show that the coupling matters little.", "The moments on neptunium are the spins alone, without the orbital moment, which opposes the spin and is usually as large or larger. The real moments on neptunium, and their order, may be quite different, or they may vanish.", "This is the lowest state found from eight collinear starts.", "With spin–orbit coupling a gap in r²SCAN+U is usually too narrow, so it needn't be nearer the real one than the gap without."], "caution": "Some of these results are doubtful; see the notes after them.", "values": {"magnetic_order": "ferromagnetic", "kind_of_order_is_decided_in_this_method": false, "net_moment_μB_per_formula_unit": 1.0, "magnetisation_T": 0.063, "site_moments_μB": {"Np": 0.8, "O": -0.04}, "with_spin_orbit": {"sizes_of_spin_moments_μB": {"Np": 0.72}, "net_spin_moment_μB_per_formula_unit": 0.91}, "without_it_on_the_same_k_points": {"sizes_of_spin_moments_μB": {"Np": 0.8}, "net_spin_moment_μB_per_formula_unit": 1.0}}, "structure": {"origin_choice": 2, "cell": {"a": 9.099, "c": 18.012}, "sites": [["K", "4a", 0, 0.25, 0.125], ["K", "4b", 0, 0.25, 0.625], ["K", "16f", 0.2066, 0.0137, 0.4854], ["Np", "8e", 0, 0.25, 0.3512], ["O", "16f", 0.0445, 0.4419, 0.8993], ["F", "8e", 0, 0.25, 0.4794], ["F", "16f", 0.0195, 0.3962, 0.2519], ["F", "16f", 0.0549, 0.4799, 0.3933]], "relaxed_in": "r²SCAN+U (U = 1 eV on Np)", "starting_structure": "a measured one from the Crystallography Open Database"}, "ground_state": {"method": "r²SCAN+U", "program": "dft", "energy_above_hull_meV_per_atom": 0}, "notes_on_the_results": {"notes": ["The lowest orders that were compared lie within 1 meV per magnetic atom of each other, so in this method the crystal would order only below about 10 K, if at all, unless other pairs of spins couple more strongly.", "The magnetic order is undecided, since the lowest states are too close to rank with confidence. One of them has opposed spins and no net moment, and the values are for another.", "The electrons with a U may settle in several states, and this is the lowest that a search found in this cell.", "The ground state's band edges weren't searched for again with spin–orbit coupling, so its gap with that may be too wide."]}}